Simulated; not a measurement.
{"formula": "La2MgNiO6", "space_group": "R-3", "property": "large polarons", "method": {"name": "r²SCAN+U (U = 2.4 eV on Ni), by Fröhlich's model and Feynman's solution of it, from the band masses, the Born charges and the vibrations at Γ", "program": "dft", "known_error": "In our tests on six simple semiconductors and halides, the electrons' coupling lay within 20% of the value that follows from measurements in five (listed by Devreese, arXiv:cond-mat/0004497) and was half of it in CuCl (whose measured phonon we took from memory), and holes, edges of d or f bands and compounds of Pb, Bi or Po weren't tested."}, "notes": ["Masses are in electron masses, at the polar phonons' energy from each band edge, and α is the Fröhlich coupling. The model leaves out short-range forces, which can trap a carrier whatever its α.", "Here k is in the reciprocal vectors of the cell that is given.", "The remaining notes are on the crystal's structure and ground state.", "In a compound of low-spin Fe, Co or Ni without moments, the gap in r²SCAN+U can be too wide as well as too narrow."], "structure": {"cell": {"a": 5.476, "c": 13.177}, "sites": [["La", "6c", 0, 0, 0.2508], ["Mg", "3a", 0, 0, 0], ["Ni", "3b", 0, 0, 0.5], ["O", "18f", 0.0152, 0.4569, 0.2475]], "relaxed_in": "r²SCAN+U (U = 2.4 eV on Ni)", "starting_structure": "a calculated one from the Materials Project"}, "values": {"electron_frohlich_coupling": 2.36, "electron_polaron_binding_meV": 128, "electron_polaron_mass_m_e": 2.2, "hole_frohlich_coupling": 3.07, "hole_polaron_binding_meV": 170, "hole_polaron_mass_m_e": 5.3, "mean_longitudinal_polar_phonon_meV": 53}, "ground_state": {"method": "r²SCAN+U", "program": "dft", "energy_above_hull_meV_per_atom": 0, "magnetic_order": "none"}, "notes_on_the_results": {"notes": ["ε∞ is 6.00 and ε₀ is 23.2, and 1/ε∞ − 1/ε₀, as a mean over directions, is 0.123. The longitudinal polar modes that screen most lie between 29 and 87 meV.", "Electrons, at the zone-boundary point k = (0, 0.5, 1): the conductivity mass is 1.4, and α uses ⟨√m⟩² = 1.3. Summed over the polar modes, α is 2.36, and with a mean phonon of 53 meV the length √(ħ/2mω) is 7.3 Å. The polaron is bound by 128 meV, and its mass is 2.2.", "Holes, at Γ: the conductivity mass is 2.5, and α uses ⟨√m⟩² = 2.3. Summed over the polar modes, α is 3.07, and with a mean phonon of 53 meV the length √(ħ/2mω) is 5.5 Å. The polaron is bound by 170 meV, and its mass is 5.3. With the band's anisotropy, the coupling adds to the polaron's mass, to first order, as α = 3.59 would in a round band. By direction and band, the masses run from about 0.78 to 3.7 or more, so one mass stands for them only roughly. So heavy a carrier, with so short a length, may really be a small polaron, which this model doesn't describe.", "Each band within 0.12 eV of an edge is calculated out to 0.4 Å⁻¹ from it, and interpolated smoothly between the calculated directions. The conductivity mass is from the carriers' mean squared speed in those bands, by Boltzmann's weights. Their kT is set to two fifths of the phonons' energy, so that a parabolic band's current would be carried at that energy.", "For the coupling and the range of masses, a band is taken as a parabola in each direction, which understates α and the polaron's mass where it flattens further out. Where it doesn't reach the phonons' energy, the parabola is fitted where it comes nearest to that, and is rough. In the coupling, a split-off band counts by its Boltzmann factor at 300 K, or is left out if it's over 0.04 eV away and flat in some direction. A polaron's mass is the conductivity mass times the factor that Feynman's whole solution gives for the ellipsoid that best fits its band."]}, "run_times": {"this_property": ["r²SCAN+U DFPT Γ-point phonons, permittivity and Born charges with their ground state (10 atoms, 5×5×5 k-mesh, further k-points of its own for the field's response): 40 s on 16 vCPUs (AMD EPYC).", "r²SCAN+U single point with band energies (10 atoms, 7×7×7 k-mesh, bands at 189 k-points): 7 s on 16 vCPUs (AMD EPYC).", "r²SCAN+U single point with band energies, 4 runs (10 atoms, 7×7×7 k-mesh): from 10 s (bands at 1 k-point) to 18 s (bands at 77 k-points) on 4 vCPUs (AMD EPYC), summing to 53 s.", "Together these used 16 vCPU-minutes."]}}